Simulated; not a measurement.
{"formula": "Rb2KCuO2", "space_group": "Pnnm", "property": "effective masses", "method": {"name": "r²SCAN without spin–orbit coupling or phonons, as the bare bands' conductivity masses, averaged over each edge's carriers at 300 K", "program": "The DFT code and BoltzTraP2 26.3.1"}, "notes": ["A carrier's mass is the harmonic mean over directions.", "The distance to the next band is the least at one k-point, among the states within 0.1 eV of the edge.", "Coordinates of k are in the reciprocal axes of the conventional cell.", "The remaining notes are on the crystal's structure and ground state.", "r²SCAN binds monovalent Cu in oxides too weakly against divalent Cu and the metal, by about 0.1 eV for each Cu atom in our test against measurement. So it makes Cu₂O unstable against CuO and Cu, though the real one is stable.", "r²SCAN puts Cu's and Ag's filled d levels too high, so such a compound's gap is typically 0.8 to 1.5 eV too narrow, and can close."], "caution": "Some of these results are doubtful; see the notes after them.", "values": {"electron_mass_mₑ": 0.78, "electron_masses_by_direction_mₑ": {"along a": 0.69, "along b": 0.79, "along c": 0.87}, "electron_density_of_states_mass_mₑ": 0.76, "effective_density_of_conduction_states_at_300_K_per_cm3": 1.6e+19, "conduction_bottom_at": "Γ", "distance_to_the_next_conduction_band_eV": 0.56, "hole_mass_mₑ": 16, "hole_masses_by_direction_mₑ": {"along a": 9.6, "along c": 16, "along b": 39}, "hole_density_of_states_mass_mₑ": 21, "effective_density_of_valence_states_at_300_K_per_cm3": 2.3e+21, "valence_top_at": "zone-boundary point k = (0.5, 0, 0.5)", "distance_to_the_next_valence_band_eV": 0.0}, "structure": {"cell": {"a": 5.95, "b": 10.603, "c": 4.323}, "sites": [["Rb", "4g", 0.389, 0.246, 0], ["K", "2a", 0, 0, 0], ["Cu", "2c", 0, 0.5, 0], ["O", "4g", 0.2404, 0.6021, 0]], "relaxed_in": "r²SCAN", "starting_structure": "a calculated one from the Alexandria database"}, "ground_state": {"method": "r²SCAN", "program": "dft", "energy_above_hull_meV_per_atom": 45, "magnetic_order": "none"}, "notes_on_the_results": {"notes": ["Two bands meet at the valence top, to within 5 meV.", "The gap of these bands, 1.66 eV, is well under HSE06's with spin–orbit coupling, 2.78, so their edges may be other states than the real ones, or have other shapes."], "on_the_method": {"known_error": "We have no test on bands as narrow as its holes', whose masses depend strongly on the functional, and whose real carriers often hop as small polarons."}}, "run_times": {"this_property": ["r²SCAN single point with band energies, 2 runs (12 atoms, 36 k-points): 10 s (bands at 1 k-point) and 17 s (bands at 48 k-points) on 4 vCPUs (Intel Xeon).", "r²SCAN single point with band energies, 4 runs (12 atoms, 36 k-points): from 12 s (bands at 167 k-points) to 18 s (bands at 320 k-points) on 16 vCPUs (Intel Xeon), summing to 58 s.", "BoltzTraP2, band interpolation and Boltzmann transport (12 atoms, 6 bands, 426 irreducible k-points): 3 s on 4 vCPUs (Intel Xeon).", "Together these used 17 vCPU-minutes."]}}